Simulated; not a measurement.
{"formula": "BiSbO4", "space_group": "C2/c", "property": "point defect", "of": {"defect": "W on Sb's site"}, "method": {"name": "DD-RSH-CAM supercell at one k-point, with the atoms held where r²SCAN left them after a search in PBEsol, and corrected for its size", "program": "Our DFT code for the hybrid's energies, with VASP 6.6.1 for the search and the defect's orbitals, our DFT code for the band gap and the permittivities, and pydefect 0.10.1 for the correction", "known_error": "Seventeen donors' levels were 0.19 eV from measured ones on average, but the six deeper than 0.1 eV were 0.4 off and the worst 1.7. Those checks against measurement, and any on this hybrid's levels in the notes, took its energies from VASP, and weren't repeated with our DFT code's, which are used here."}, "notes": ["Charges from +1 to −3 were calculated, in a supercell of 60 atoms whose images lie 9.5 Å apart. There, at one mean-value k-point, away from Γ, VASP relaxed 20 defect structures with PBEsol, and then, with r²SCAN, the best at each charge that the defect held. A relaxation stops, often at its first step in the second functional, once it is predicted to gain under 4 meV more in the first or 8 meV in the second, and that gain is counted. One that runs out of steps may have up to 50 meV left. The size correction (after Kumagai and Oba) uses a static permittivity of 15 to 25 by axis.", "Each charge's spin was chosen at a k-point that splits degenerate levels, and in PBEsol unless another came close there, so a higher one may be the true one. Only the nearest neighbours are listed, so longer bonds may be left out.", "In our tests on nine oxides of Zn, Cd or main-group metals, DD-RSH-CAM's gap was always wider than the measured one, by 0.7 eV on average. So this gap may be too wide, and levels may lie nearer one edge or both than is given.", "Spin–orbit coupling is left out, though it is strong in the 5d shell of W, so any level or spin that involves that shell is less sure.", "The remaining notes are on the crystal's structure and ground state.", "With spin–orbit coupling a gap in r²SCAN is usually too narrow, so it needn't be nearer the real one than the gap without."], "caution": "Some of these results are doubtful; see the notes after them.", "values": {"host_band_gap_eV": 5.06, "stable_charges": [1, 0, -1, -2], "transition_levels": [{"charges": "+1/0", "above_valence_band_eV": 3.78, "below_conduction_band_eV": 1.28}, {"charges": "0/-1", "above_valence_band_eV": 4.62, "below_conduction_band_eV": 0.45}, {"charges": "-1/-2", "above_valence_band_eV": 4.93, "below_conduction_band_eV": 0.13}]}, "structure": {"cell": {"a": 12.056, "b": 4.917, "c": 5.507, "beta": 104.96}, "sites": [["Bi", "4e", 0, 0.2379, 0.25], ["Sb", "4c", 0.25, 0.25, 0], ["O", "8f", 0.0963, 0.0921, 0.9614], ["O", "8f", 0.1879, 0.4599, 0.6828]], "relaxed_in": "r²SCAN", "starting_structure": "a measured one from the Crystallography Open Database"}, "ground_state": {"method": "r²SCAN", "program": "our DFT code", "energy_above_hull_meV_per_atom": 0, "magnetic_order": "none"}, "notes_on_the_results": {"notes": ["VASP then ran DD-RSH-CAM on six of the defect's structures and on the perfect cell, with the atoms held. Those are the states that were stable in r²SCAN or might become so, with any other spin that lay lowest in PBEsol but that neither of the two could hold, and the hybrid hasn't tested any other charge. The valence-band top is the perfect cell's highest level, moved by r²SCAN's step from its k-point to the true top, and the gap of 5.1 eV is DD-RSH-CAM's by our DFT code. These values leave out spin–orbit coupling, which narrows the ground state's gap by 0.19 eV. DD-RSH-CAM's share of exact exchange falls from 100% at short range to 20% at long range, which is the inverse of the crystal's electronic permittivity, and is half way between at 0.3 Å. Our DFT code then ran each of VASP's DD-RSH-CAM supercells again, with its own PAW files, starting from VASP's spins, and sought no other spin. The hybrid's energies and forces, the potentials for its size corrections and the perfect cell's levels are all our DFT code's. VASP's runs give only the shapes and heights of the defect's orbitals, which decide whether a state counts, and the atoms' shares of the spin.", "As the Fermi level rises through the gap, the defect's charge goes from +1 to 0, then −1, then −2. (+1/0) lies 3.78 eV above the valence-band top and 1.28 eV below the conduction-band bottom. (0/−1) lies 4.62 eV above the valence-band top and 0.45 eV below the conduction-band bottom. (−1/−2) lies 4.93 eV above the valence-band top and 0.13 eV below the conduction-band bottom.", "Counting from the valence-band top, the study from r²SCAN's energies, in HSE06's gap of 4.3 eV, has (+1/0) at 3.25 eV; (0/−3) unsettled at 4.29 eV. That puts (+1/0) 1.04 eV below HSE06's conduction-band bottom. That study's energy at a charge of 0 isn't plain r²SCAN's, whose self-interaction tends to spread a carrier. The trapped electron's energy is taken from its orbital, as calculated in the same structure without that carrier. Not all of that study's levels are settled. That study's figures are by VASP.", "At a charge of +1, it has 6 O at 1.91 to 1.95 Å, where Sb had 6 O at 1.97 to 2.00 Å. At a charge of 0, with one unpaired electron and 83% of the atoms' spin on one W, it has 6 O at 1.94 to 2.00 Å, where Sb had 6 O at 1.97 to 2.00 Å. At a charge of −1, with two unpaired electrons and 83% of the atoms' spin on one W, it has 6 O at 2.01 Å, where Sb had 6 O at 1.97 to 2.00 Å. At a charge of −2, with one unpaired electron and 77% of the atoms' spin on one W, it has 6 O at 1.82 to 2.03 Å, where Sb had 6 O at 1.97 to 2.00 Å.", "At a charge of −3, DD-RSH-CAM leaves a force of 1.7 eV/Å, net of any in the perfect cell, on an atom of a localised state that misses being stable by 0.19 eV, so that state might gain up to some tenths of an eV by relaxing. With self-interaction taken out, the study in r²SCAN traps an electron 1.04 eV from the conduction-band bottom, at a charge of 0. Methods can differ by half an eV or more on such a carrier, even on one structure.", "Where W has a partly filled d or f shell, its levels are less sure, since its structures and spins come from semilocal functionals, and a hybrid too can misplace such a shell. That near the conduction-band bottom, and at so high a charge, (−1/−2) may not lie in the gap at all, given the error of the correction for the cell's size.", "The remaining notes are on the crystal's structure and ground state.", "Without spin–orbit coupling, a wide gap in r²SCAN of an oxide of Bi is typically within about 10% of the measured edge of absorption."]}, "run_times": {"this_property": ["Our DFT code, r²SCAN DFPT permittivity and Born charges with their ground state (12 atoms, 60 k-points, further k-points of its own for the field's response): 13 s on 16 vCPUs (AMD EPYC).", "Our DFT code, RPA@r²SCAN dielectric matrix at one q-point with its ground state (12 atoms, 6 k-points, 658 empty bands, 150 eV screening cutoff): 13 s on 16 vCPUs (AMD EPYC).", "Our DFT code, DD-RSH-CAM single point (12 atoms, 48 k-points): 46 s on 16 vCPUs (AMD EPYC).", "Our DFT code, DD-RSH-CAM's screened stand-in single point with band energies (12 atoms, 48 k-points, bands at 1 k-point): 59 s on 16 vCPUs (AMD EPYC).", "Our DFT code, r²SCAN single point (12 atoms, 60 k-points): 7 s on 4 vCPUs (AMD EPYC).", "Our DFT code, HSE06 single point with band energies (12 atoms, 48 k-points, bands at 1 k-point): 37 s on 16 vCPUs (AMD EPYC).", "Our DFT code, r²SCAN single point with band energies (12 atoms, 120 k-points, bands at 4 k-points): 11 s on 4 vCPUs (AMD EPYC).", "Our DFT code, r²SCAN DFPT Γ-point phonons, permittivity and Born charges with their ground state (12 atoms, 60 k-points, further k-points of its own for the field's response): 15 s on 16 vCPUs (AMD EPYC).", "pydefect, finite-size charge corrections, 37 runs: 2 to 4 s each on 4 vCPUs, summing to 93 s.", "Our DFT code, DD-RSH-CAM single point of a supercell, 7 runs (60 atoms, 1 k-point): from 2.6 min to 17 min (spin-polarised) on 4 vCPUs (Intel Xeon), summing to 53 min.", "Its runs, timed or not, include those on the perfect crystal, and the semilocal search for the defect's structures."]}}